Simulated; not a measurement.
{"film": "amorphous SiOₓ with x = 1.5", "guest": "Cu", "method": "Plane-wave PAW DFT in our DFT code, at Γ, in fixed periodic cells with one added atom of the guest. Many starts were proposed by a learned potential, and r²SCAN found every structure here, with a cutoff of 330 eV, coarse grids and a held total spin. Energies are single points at those structures, with a free spin and the program's search for lower electronic states, in r²SCAN, r²SCAN+rVV10 and PBEsol at 570 eV, and in HSE06 and DD-PBE0 at 510 eV. (The cutoffs are smooth, and the program's warnings quote their upper ends, 10% higher.) Another method may prefer another site, spin or path than r²SCAN's. DD-PBE0 is PBE0 with 1/ε∞ of exact exchange, here 0.39. A full shell with a wide gap was tested for a magnetic state only in r²SCAN. There is no spin–orbit coupling, and no thermal or zero-point term. A cell's highest filled and lowest empty Kohn–Sham levels are given where they lie at the guest, shifted for its images, which can put them outside the gap.", "cells": "The film is modelled by 5 periodic cells, with no surface, which were chosen from 12 for a low energy and a wide gap. Each was built from chosen groups, with no dangling bond, by Wooten, Winer and Weaire's bond switching on our own rough springs, at a chosen 2.2 g/cm³, so its chemistry is assumed, and a deposited film has more defects. The learned potential PET-MAD-S 1.6 then relaxed each, with or without a brief anneal, and kept whichever of 60 or more local disturbances lowered it, and r²SCAN+rVV10 relaxed it to zero stress. This record uses 2 of them.", "check_against_measurements": "We found no measured energy of solution or charge level to check these against. Ten ions' bonds in silica, two silicate glasses and As₂Se₃ were a mean of 3.7% from those in X-ray absorption, and mostly too long, which missed our mark of 3%. The measured ions have compensating charges nearby, which these lack, and six are in a glass of another composition.", "known_errors": "Cells scatter by a median 0.14 eV, and in 10 trials another seed's first search moved the stablest energy by a mean of 0.15 eV (each about 6% of a typical one), and at worst by 0.65 eV. In cells four times as large, 9 energies at charge +1 moved by a mean of 0.02 eV (about 1%), 16 at +2 by 0.10 eV (2%), and 10 at higher charges by 0.25 eV (5%), and at worst by 0.53 eV. About a tenth of charged sites have a potential that is centred away from the guest, and can be further off. VASP's r²SCAN, at the same structures, differed from 21 energies of solution by a mean of 0.04 eV (1.5%). A search twice as hard found a site over 0.1 eV lower for 16 of 81 charges, and ended that much higher for 3. Real films have rarer and deeper sites, and other defects, than a few small cells do, and their density may differ.", "film_alone": {"atoms_in_a_cell": {"Si": 44, "O": 66}, "density_g_per_cm3": 2.22, "r²SCAN_permittivity_at_Γ_as_a_median_of_three_cells": {"static": 4.45, "optical": 2.58}, "gap_at_Γ_eV": {"r²SCAN": 3.25, "r²SCAN+rVV10": 3.2, "PBEsol": 2.83, "HSE06": 4.02, "DD-PBE0": 5.84}}, "definitions": "An energy of solution is that of moving one atom from its own crystal (fcc Cu, relaxed in each semilocal method on a dense mesh), or from the vacuum, to the lowest site found in a cell. Any electrons go to or from the middle of that method's gap. A real contact sets another Fermi level, and each eV higher adds the charge × 1 eV, so a negative energy needn't mean that the metal dissolves. A charge is the whole cell's, and needn't be the guest's oxidation state. Its images are corrected by Kumagai and Oba's scheme. Charges from −1 to +2 were tried. A learned potential relaxed over 100 starts in a cell, in its voids and its bonds, and at each charge r²SCAN relaxed the lowest few and some others. In cell 2 r²SCAN also started from low sites found there for Mg. The guest replaces no atom, so a slow reaction with the film could end lower. A charge has values only if r²SCAN leaves no loose electron, hole or spin in the film in at least half of the cells, though the film's own bonds may take up or give a pair of electrons. A level under 0 or over the gap lies in a band. Two of the film's atoms count as bonded up to 0.33 Å over their covalent radii's sum, unless both are Si, Ge, B or P and they share two or more N, O or C neighbours. A bond is listed as broken or made only if their distance also changes by over 0.5 Å, and a metal's contacts with metals, Si or Ge aren't listed.", "stablest_charge_at_mid-gap": {"r²SCAN": "0", "r²SCAN+rVV10": "0", "PBEsol": "+1", "HSE06": "+1", "DD-PBE0": "+1"}, "its_mean_energy_of_solution_eV": {"from_its_crystal": {"r²SCAN": 2.39, "r²SCAN+rVV10": 2.36, "PBEsol": 2.43}, "from_the_free_atom": {"r²SCAN": -1.51, "r²SCAN+rVV10": -1.78, "PBEsol": -1.65, "HSE06": -0.82, "DD-PBE0": -0.77}}, "references'_moments_μB": {"the_free_atom": 1.0}, "mean_charge_levels_over_the_valence_edge_eV": {"r²SCAN": {"+1/0": 1.61, "0/−1": 2.07}, "r²SCAN+rVV10": {"+1/0": 1.59, "0/−1": 2.06}, "PBEsol": {"+1/0": 1.45, "0/−1": 1.64}, "HSE06": {"+1/0": 2.18, "0/−1": 2.55}, "DD-PBE0": {"+1/0": 3.18, "0/−1": 3.65}}, "methods_agree_on": {"the_stablest_charge": false, "the_sign_from_its_crystal": true, "the_sign_from_the_free_atom": true}, "by_charge": {"−1": {"mean_from_its_crystal_eV": {"r²SCAN": 2.83, "r²SCAN+rVV10": 2.81, "PBEsol": 2.69}, "mean_from_the_free_atom_eV": {"r²SCAN": -1.07, "r²SCAN+rVV10": -1.32, "PBEsol": -1.38, "HSE06": -0.11, "DD-PBE0": 0.22}, "r²SCAN_lowest_sites": {"cell 1": {"from_its_crystal_eV": 3.16, "charge_correction_in_that_eV": 0.34, "film's_bonds_changed": {"broken": {"Si–Si": 1}}, "neighbours_Å": "Si 2.23, Si 2.27, Si 2.54, Si 2.72, Si 2.73", "cell's_moment_μB": 0, "highest_filled_level": {"over_the_film's_valence_edge_eV": 1.88, "share_on_the_guest": 0.22}, "atoms_within_3.6_Å_of_the_guest_xyz": "Si 1.52 -1.48 -0.67; Si -1.39 1.80 -0.09; Si -2.50 -0.17 0.42; Si -0.40 1.62 -2.15; Si 0.47 2.47 1.06; O 1.53 1.60 1.97; O 1.21 1.38 -2.38; O 2.38 -0.99 -2.03; O 2.71 -2.09 0.36; O 2.00 -0.96 2.63; O -1.19 0.58 -3.18; O -1.08 -3.28 -0.17; Si 0.04 -3.18 -1.38; Si -2.39 -2.54 0.46"}, "cell 2": {"from_its_crystal_eV": 2.51, "charge_correction_in_that_eV": 0.37, "film's_bonds_changed": {"broken": {"Si–Si": 1, "Si–O": 1}, "made": {"Si–O": 1}}, "neighbours_Å": "Si 2.20, Si 2.27, Si 2.68", "cell's_moment_μB": 0, "highest_filled_level": {"over_the_film's_valence_edge_eV": 1.81, "share_on_the_guest": 0.27}, "atoms_within_3.6_Å_of_the_guest_xyz": "Si 1.27 1.43 1.09; Si -2.21 -0.52 0.02; O 0.84 -1.08 -2.20; Si -1.14 -2.13 1.16; O 1.93 -2.53 -0.20; O 1.43 2.85 0.27; O 0.52 1.93 2.50; Si 1.04 -2.82 1.12; Si -0.26 -0.35 -3.22; Si -2.42 -0.28 -2.20; Si 2.15 -1.90 -1.66; O 2.80 1.11 1.60; O -1.06 -1.88 2.79; Si -3.11 1.22 1.14"}}}, "0": {"mean_from_its_crystal_eV": {"r²SCAN": 2.39, "r²SCAN+rVV10": 2.36, "PBEsol": 2.46}, "mean_from_the_free_atom_eV": {"r²SCAN": -1.51, "r²SCAN+rVV10": -1.78, "PBEsol": -1.61, "HSE06": -0.65, "DD-PBE0": -0.51}, "r²SCAN_lowest_sites": {"cell 1": {"from_its_crystal_eV": 2.56, "film's_bonds_changed": {"broken": {"Si–Si": 1, "Si–O": 1}, "made": {"Si–O": 1, "Si–Si": 1}}, "neighbours_Å": "O 2.14, Si 2.25, O 2.26, Si 2.77", "cell's_moment_μB": 1.0, "guest's_Hirshfeld_moment_μB": 0.12, "atoms_within_3.6_Å_of_the_guest_xyz": "O -1.46 0.26 1.55; Si 2.09 -0.46 0.71; O -1.12 1.32 -1.45; Si 1.51 1.73 1.54; Si -0.43 1.03 2.64; O 0.30 -2.73 -0.96; Si 1.90 -2.42 -0.68; Si -0.32 1.27 -2.88; O 1.15 2.92 0.46; Si -2.30 2.29 -0.78; O 1.28 1.41 -2.75; Si -3.13 0.43 1.42; O -0.63 -0.18 -3.47; O -3.29 1.32 0.05"}, "cell 2": {"from_its_crystal_eV": 2.22, "film's_bonds_changed": {"broken": {"Si–Si": 1, "Si–O": 1}, "made": {"Si–O": 1}}, "neighbours_Å": "O 2.06, Si 2.21, Si 2.27", "cell's_moment_μB": 1.0, "guest's_Hirshfeld_moment_μB": 0.28, "highest_filled_level": {"over_the_film's_valence_edge_eV": 0.78, "share_on_the_guest": 0.3}, "lowest_empty_level": {"over_the_film's_valence_edge_eV": 1.69, "share_on_the_guest": 0.29}, "atoms_within_3.6_Å_of_the_guest_xyz": "O 0.37 -1.14 -1.68; Si 0.72 1.41 1.54; Si -2.18 -0.26 0.57; Si 1.70 -2.03 -1.17; Si -0.74 -0.43 -2.77; O 1.46 -2.55 0.33; O 0.82 2.84 0.78; Si -1.58 -2.17 1.67; O -0.23 1.09 -2.96; O 2.20 1.04 2.09; Si -2.83 -0.31 -1.64; O -0.18 1.67 2.88; Si 0.58 -2.89 1.65; O 3.00 -1.09 -1.24"}}}, "+1": {"mean_from_its_crystal_eV": {"r²SCAN": 2.4, "r²SCAN+rVV10": 2.37, "PBEsol": 2.43}, "mean_from_the_free_atom_eV": {"r²SCAN": -1.49, "r²SCAN+rVV10": -1.76, "PBEsol": -1.65, "HSE06": -0.82, "DD-PBE0": -0.77}, "r²SCAN_lowest_sites": {"cell 1": {"from_its_crystal_eV": 2.12, "charge_correction_in_that_eV": 0.34, "film's_bonds_changed": {"broken": {"Si–Si": 1, "Si–O": 1}, "made": {"Si–O": 1}}, "neighbours_Å": "O 2.02, O 2.23, Si 2.28, Si 2.54", "cell's_moment_μB": 0, "lowest_empty_level": {"over_the_film's_valence_edge_eV": 2.1, "share_on_the_guest": 0.21}, "atoms_within_3.6_Å_of_the_guest_xyz": "O -1.36 1.03 1.08; O 0.15 -1.74 -1.39; Si 2.19 0.41 0.46; Si 1.76 -1.46 -1.10; Si -0.41 1.90 2.21; Si 1.49 2.56 1.08; O -1.09 2.30 -1.93; Si -3.05 1.25 0.94; O -0.22 0.88 3.46"}, "cell 2": {"from_its_crystal_eV": 2.68, "charge_correction_in_that_eV": 0.33, "film's_bonds_changed": {"broken": {"Si–Si": 1}}, "neighbours_Å": "O 1.94, Si 2.23, Si 2.24, O 2.53", "cell's_moment_μB": 0, "atoms_within_3.6_Å_of_the_guest_xyz": "O 1.43 0.74 1.08; Si -2.05 -0.26 -0.84; Si -0.30 -2.21 0.25; O -1.93 1.41 -0.83; Si 1.52 -0.20 2.51; Si 2.76 1.15 0.06; O 1.08 -2.77 -0.35; Si -0.33 -1.64 2.57; O -2.40 -0.83 -2.33; O -1.48 -3.15 -0.33"}}}}, "charges_with_no_value": {"+2": "In r²SCAN a hole lies in the film, or in a new bond between its anions, in most or all of the cells."}, "doubts": ["Some of these results are doubtful; see the notes after them."], "notes_on_the_results": {"doubts": ["At charge −1 in cell 2, the film ends 0.55 eV lower in r²SCAN once the guest is taken out again, and that gain isn't counted.", "At charge 0 in cell 1, the film ends 0.75 eV lower in r²SCAN once the guest is taken out again, and that gain isn't counted.", "At charge 0 in cell 2, the film ends 0.55 eV lower in r²SCAN once the guest is taken out again, and that gain isn't counted.", "At charge +1 in cell 1, the film ends 0.75 eV lower in r²SCAN once the guest is taken out again, and that gain isn't counted."]}, "run_times": ["the guest's starting places, by geometry alone, 2 runs: 7 s each on 4 vCPUs (AMD EPYC).", "relaxations with a learned potential, and not DFT, 16 runs (111 atoms): 5 to 21 s each on one shared H100.", "relaxations at each charge, in r²SCAN at the searches' cutoff, in our DFT code, 2 runs (111 atoms): 70 to 93 s each on one H200.", "single points in r²SCAN, then r²SCAN+rVV10, then PBEsol, with the search for lower states, in our DFT code, 8 runs (110 to 111 atoms): 56 to 361 s each on 8 vCPUs (AMD EPYC, Intel Xeon).", "single points in HSE06, then DD-PBE0, with the search for lower states, in our DFT code, 8 runs (110 to 111 atoms): 13 to 53 s each on one H200.", "relaxations of the film with the guest taken out, in r²SCAN at the searches' cutoff, in our DFT code, 2 runs (110 atoms): 248 to 294 s each on 4 vCPUs (AMD EPYC).", "single points in r²SCAN, with the search for lower states, in our DFT code, 2 runs (110 atoms): 97 to 101 s each on 8 vCPUs (AMD EPYC).", "relaxations at each charge, in r²SCAN at the searches' cutoff, in our DFT code, 3 runs (111 atoms): 102 to 587 s each on 4 vCPUs (AMD EPYC 9755).", "the free atom in r²SCAN, in our DFT code (1 atoms): 21 s on 8 vCPUs (AMD EPYC).", "the free atom in r²SCAN+rVV10, in our DFT code (1 atoms): 31 s on 8 vCPUs (AMD EPYC).", "the free atom in PBEsol, in our DFT code (1 atoms): 10 s on 8 vCPUs (AMD EPYC).", "the free atom in HSE06, in our DFT code (1 atoms): 35 s on 8 vCPUs (AMD EPYC).", "the free atom in DD-PBE0, in our DFT code (1 atoms): 66 s on 8 vCPUs (AMD EPYC).", "the guest's own crystal, relaxed in r²SCAN, in our DFT code (1 atoms): 8 s on 8 vCPUs (AMD EPYC).", "the guest's own crystal, relaxed in r²SCAN+rVV10, in our DFT code (1 atoms): 10 s on 8 vCPUs (AMD EPYC).", "the guest's own crystal, relaxed in PBEsol, in our DFT code (1 atoms): 7 s on 8 vCPUs (AMD EPYC)."]}